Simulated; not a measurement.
{"formula": "Sr2MgAu3Sn4", "space_group": "P-4m2", "property": "Mössbauer parameters", "of": {"nucleus": "119Sn"}, "method": {"name": "r²SCAN", "program": "dft", "known_error": "In our tests its isomer shifts missed 27 measured ones by 0.12 mm/s on average, and its splittings were typically a quarter off, and too large for tin(II)."}, "notes": ["The parameters are for atoms at rest. Velocities are for the γ ray of 23.87 keV. The splitting has the sign of eQVzz, for the excited level's tabulated quadrupole moment Q of −132 mb (Stone, IAEA, INDC(NDS)-0833, 2021). A site's number counts its element's sites in the structure's order.", "The isomer shift is against CaSnO₃ or SnO₂, from the density at the nucleus by a straight line that is fitted to the measured shifts of 27 sites. How well it ranks similar crystals hasn't been tested.", "Spin–orbit coupling is left out, which can move the gradients at and beside Au and Sn. In our tests it moved some heavy elements' by next to nothing, and Bi's in Bi₂Se₃ by over half.", "Where the asymmetry is near 1, the signs and Vzz's axis say little.", "The remaining notes are on the crystal's structure and ground state.", "r²SCAN puts grey tin, the reference for Sn, about 0.1 eV per atom too far below white tin, the metal (against the real difference in Mehl et al., arXiv:2010.07168). So a metal's formation energy can be about 0.1 eV too high for each Sn atom, as our fit to measured intermetallics also finds, with a wide scatter. That changes its energy above the hull only where elemental Sn is a competing phase."], "structure": {"cell": {"a": 4.579, "c": 12.072}, "sites": [["Sr", "2g", 0, 0.5, 0.2518], ["Mg", "1a", 0, 0, 0], ["Au", "1b", 0.5, 0.5, 0], ["Au", "2g", 0, 0.5, 0.6381], ["Sn", "1c", 0.5, 0.5, 0.5], ["Sn", "1d", 0, 0, 0.5], ["Sn", "2g", 0, 0.5, 0.8605]], "relaxed_in": "r²SCAN", "starting_structure": "a calculated one from the Alexandria database"}, "values": {"sites": {"Sn1": {"isomer_shift_mm_per_s": 2.16, "quadrupole_splitting_mm_per_s": 1.01, "Vzz_1e21_V_per_m2": -12.2, "asymmetry": 0, "Vzz_axis": "along c"}, "Sn2": {"isomer_shift_mm_per_s": 2.17, "quadrupole_splitting_mm_per_s": 1.09, "Vzz_1e21_V_per_m2": -13.1, "asymmetry": 0, "Vzz_axis": "along c"}, "Sn3": {"isomer_shift_mm_per_s": 1.85, "quadrupole_splitting_mm_per_s": 0.83, "Vzz_1e21_V_per_m2": 8.7, "asymmetry": 0.99}}, "mean_isomer_shift_mm_per_s": 2.01}, "ground_state": {"method": "r²SCAN", "program": "dft", "energy_above_hull_meV_per_atom": 42, "magnetic_order": "none"}, "notes_on_the_results": {"notes": ["At Sn3 the asymmetry is so near 1 that the quadrupole splitting and Vzz have no sign.", "By Löwdin's projections, Sn1's valence shell holds 1.52 s and 2.80 p electrons, of which the p orbital along the axis of Vzz holds 1.09 electrons, and the two across it 0.85 each on average; Sn2's valence shell holds 1.52 s and 2.79 p electrons, of which the p orbital along the axis of Vzz holds 1.09 electrons, and the two across it 0.85 each on average; Sn3's valence shell holds 1.49 s and 3.45 p electrons, of which the p orbital along the axis of Vzz holds 1.07 electrons, and the two across it 1.19 each on average. These counts move charge from anions to cations, so they compare only between sites with like neighbours, and to about 0.03 electron. In our tests such counts followed large changes of a gradient, but not always those of about 10%. In a few test crystals an s electron was worth about +3.6 mm/s of shift, and a p electron −0.4."]}, "run_times": {"this_property": ["r²SCAN single point with electric field gradients (10 atoms, 1,568 k-points): 25 s on 16 vCPUs (AMD EPYC).", "r²SCAN single point with electric field gradients (10 atoms, 726 k-points): 49 s on 4 vCPUs (AMD EPYC).", "r²SCAN single point (10 atoms, 384 k-points): 43 s on 4 vCPUs (AMD EPYC).", "Together these used 13 vCPU-minutes."]}}